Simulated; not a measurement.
{"formula": "Li8Nb2O9", "space_group": "P-1", "property": "point defect", "of": {"defect": "interstitial H"}, "method": {"name": "r²SCAN supercell at one k-point, searched from several starting structures in PBEsol, corrected for its size, and set against HSE06's band edges", "program": "VASP 6.6.1, with our DFT code for the band edges and the permittivity, and pydefect 0.10.1 for the correction", "known_error": "Hydrogen's levels were 0.07 eV from measured ones on average in eight semiconductors, though in wide gaps it came out deep where a shallow state is also seen; formation energies were 0.5 eV off for Schottky and Frenkel pairs, nearly all in halides, and a like calculation of neutral oxygen vacancies was 0.8 eV off."}, "notes": ["Charges from +1 to −1 were calculated, in a supercell of 152 atoms whose images lie 8.8 Å apart. There, at one mean-value k-point, away from Γ, VASP relaxed ten defect structures with PBEsol, and then, with r²SCAN, the best at each charge that the defect held. A relaxation stops, often at its first step in the second functional, once it is predicted to gain under 4 meV more in the first or 8 meV in the second, and that gain is counted. One that runs out of steps may have up to 50 meV left. The size correction (after Kumagai and Oba) uses a static permittivity of 18 to 21 by axis.", "Only its likeliest places were calculated, so a lower one may have been missed. Only the nearest neighbours are listed, so longer bonds may be left out. In such a compound of Nb, HSE06's gap may be too wide as well as too narrow, and the levels' depths err with it. The edges' error also passes into the formation energies of charged states, and of those with a shallow or localised carrier.", "The remaining notes are on the crystal's structure and ground state.", "In a wide-gap oxide of Ti, V, Nb, Ta, Mo or W, the gap in r²SCAN is typically 0 to 15% below the measured edge of absorption, by our tests."], "caution": "Some of these results are doubtful; see the notes after them.", "values": {"host_band_gap_eV": 4.94, "stable_charges": [1, -1], "transition_levels": [{"charges": "+1/-1", "above_valence_band_eV": 3.39, "below_conduction_band_eV": 1.55}], "formation_energy_with_fermi_level_at_valence_band_top_eV": {"+1": -1.99, "-1": 4.79}, "formation_energy_with_fermi_level_in_mid_gap_eV": 0.48, "growth_for_these_energies": {"favours_the_defect": "most", "chemical_potentials_from_elements_at_0_K_eV": {"H": -0.71}, "in_equilibrium_with": ["H₂ gas at 1000 K and 1 bar"]}}, "structure": {"cell": {"a": 5.845, "b": 8.763, "c": 15.144, "alpha": 87.15, "beta": 79.16, "gamma": 70.65}, "sites": [["Li", "2i", 0.0216, 0.1257, 0.0429], ["Li", "2i", 0.0672, 0.6216, 0.462], ["Li", "2i", 0.0913, 0.8776, 0.7368], ["Li", "2i", 0.0957, 0.4083, 0.1429], ["Li", "2i", 0.1705, 0.6239, 0.2383], ["Li", "2i", 0.1751, 0.8702, 0.5372], ["Li", "2i", 0.2056, 0.3732, 0.9605], ["Li", "2i", 0.2445, 0.909, 0.3459], ["Li", "2i", 0.2856, 0.6274, 0.0498], ["Li", "2i", 0.2897, 0.3758, 0.7625], ["Li", "2i", 0.3297, 0.1289, 0.4456], ["Li", "2i", 0.3684, 0.8394, 0.1599], ["Li", "2i", 0.416, 0.3789, 0.5235], ["Li", "2i", 0.4395, 0.8771, 0.9781], ["Li", "2i", 0.4496, 0.1246, 0.261], ["Li", "2i", 0.4741, 0.6589, 0.6483], ["Nb", "2i", 0.0065, 0.3735, 0.3498], ["Nb", "2i", 0.1413, 0.1245, 0.8565], ["Nb", "2i", 0.2426, 0.1274, 0.6385], ["Nb", "2i", 0.3924, 0.6237, 0.8553], ["O", "2i", 0.0229, 0.3555, 0.8567], ["O", "2i", 0.0367, 0.1369, 0.5546], ["O", "2i", 0.0422, 0.8739, 0.2523], ["O", "2i", 0.1005, 0.6342, 0.9404], ["O", "2i", 0.1034, 0.3764, 0.6574], ["O", "2i", 0.1302, 0.1431, 0.3436], ["O", "2i", 0.1462, 0.8877, 0.0629], ["O", "2i", 0.193, 0.6235, 0.7494], ["O", "2i", 0.2053, 0.3842, 0.4365], ["O", "2i", 0.2638, 0.8731, 0.8429], ["O", "2i", 0.2775, 0.6142, 0.5593], ["O", "2i", 0.3094, 0.3725, 0.2471], ["O", "2i", 0.3401, 0.113, 0.9437], ["O", "2i", 0.359, 0.8961, 0.643], ["O", "2i", 0.4217, 0.364, 0.0563], ["O", "2i", 0.4238, 0.1251, 0.7506], ["O", "2i", 0.4747, 0.8575, 0.441], ["O", "2i", 0.4882, 0.6059, 0.1558]], "relaxed_in": "r²SCAN", "starting_structure": "a calculated one from the Materials Project"}, "ground_state": {"method": "r²SCAN", "program": "our DFT code", "energy_above_hull_meV_per_atom": 0, "magnetic_order": "none"}, "notes_on_the_results": {"notes": ["Aligned by the mean electrostatic potential, HSE06's valence-band top lies 0.77 eV below r²SCAN's, and its conduction-band bottom 0.33 eV above r²SCAN's, whose gap is 3.84 eV with the supercell's settings. Unless it is said below, a deep level stays put while those edges move, so its depth changes by that edge's shift.", "The level (+1/−1) takes more than one electron at once (negative U), and there the charge 0 lies 0.58 eV higher with its electron self-trapped (and its self-interaction taken out).", "At a charge of +1, it has 1 O at 0.99 Å. At a charge of −1, it has 6 Li at 1.93 to 2.22 Å.", "These further numbers aren't settled. The distortion that traps the electron costs 1.02 eV, so that its light would peak at 2.95 eV.", "With the Fermi level at the valence-band top, the formation energy is 1.98 eV at a charge of 0. By these runs that charge is never stable.", "H₂ is taken as no richer than at 1000 K and 1 bar, and all else is at 0 K. Steam and hydrogen's other gaseous compounds are counted only as solids at 0 K, so in a crystal that hydrogen reduces easily the true formation energy is higher. With the Fermi level less than 1.99 eV above the valence-band top, or less than 0.15 eV below the conduction-band bottom, its energy is below zero, so it would form until it had pushed the Fermi level back."]}, "run_times": {"this_property": ["Our DFT code, r²SCAN single point (76 atoms, 16 k-points): 25 s on 4 vCPUs (Intel Xeon 6975P-C).", "Our DFT code, HSE06 single point with band energies (76 atoms, 12 k-points, bands at 3 k-points): 5.0 min on 32 vCPUs (Intel Xeon).", "Our DFT code, r²SCAN single point with band energies (76 atoms, 30 k-points, bands at 4 k-points): 11 s on 16 vCPUs (AMD EPYC).", "Our DFT code, r²SCAN DFPT Γ-point phonons, permittivity and Born charges with their ground state (76 atoms, 16 k-points, further k-points of its own for the field's response): 13 s on one H100 GPU.", "pydefect, finite-size charge corrections, 14 runs: 2 to 12 s each on 4 vCPUs, summing to 54 s.", "Its runs, timed or not, include those on the perfect crystal, and any on an element, but not those behind its hull of competing phases."]}}